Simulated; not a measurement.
{"formula": "C18H20CuN4O6", "space_group": "P-1", "property": "lattice thermal conductivity", "of": {"temperature_K": 300}, "method": {"name": "the phonons' Boltzmann equation with three-phonon, four-phonon and isotope scattering but none by spins, and wave-like tunnelling between branches, on forces from r²SCAN+rVV10", "program": "The DFT code, phono3py 4.13 and FourPhonon 1.3, with our own scripts for the force constants", "known_error": "In our tests near 300 K, some in PBEsol, crystals that were too anharmonic for this method or had imaginary modes came out at 0.3 to 4 times the measured value."}, "notes": ["The forces are those of the ferromagnetic state that was calculated, at 0 K. Heat that the spins carry is left out, and so is their scattering of phonons. That scattering would lower the lattice's part, above all where the spins are disordered. In our test at 300 K, MnF₂, MnO and MnTe, and NiO and Fe₂O₃ with a U, came out at 0.7 to 1.4 times their measured conductivities, but Cr₂O₃ at 3.4 times.", "An element's sites are numbered in the order in which the structure lists them.", "Wavevectors q are in the reciprocal axes of the conventional cell.", "The remaining notes are on the crystal's structure and ground state.", "r²SCAN binds monovalent Cu in oxides too weakly against divalent Cu and the metal, by about 0.1 eV for each Cu atom in our test against measurement. So it makes Cu₂O unstable against CuO and Cu, though the real one is stable.", "Without a U, the gap in r²SCAN+rVV10 of a compound with moments on an open d shell can be several times too narrow.", "r²SCAN+rVV10 can choose the wrong magnetic order, or give one to a crystal that really has none."], "caution": "Some of these results are doubtful; see the notes after them.", "values": {"conductivity_W_per_m_K": null}, "structure": {"cell": {"a": 7.643, "b": 7.73, "c": 8.967, "alpha": 65.48, "beta": 71, "gamma": 79.57}, "sites": [["N", "2i", 0.1972, 0.1677, 0.9547], ["N", "2i", 0.2361, 0.4529, 0.3338], ["H", "2i", 0.0419, 0.2958, 0.4826], ["H", "2i", 0.1702, 0.3445, 0.7147], ["H", "2i", 0.1902, 0.8092, 0.564], ["H", "2i", 0.2182, 0.05, 0.4244], ["H", "2i", 0.2302, 0.6065, 0.0824], ["H", "2i", 0.2428, 0.0104, 0.1894], ["H", "2i", 0.4547, 0.5135, 0.6276], ["H", "2i", 0.4694, 0.8309, 0.8771], ["H", "2i", 0.4795, 0.7986, 0.6373], ["H", "2i", 0.48, 0.1447, 0.5808], ["Cu", "1a", 0, 0, 0], ["C", "2i", 0.1395, 0.9984, 0.6885], ["C", "2i", 0.2469, 0.9415, 0.5402], ["C", "2i", 0.2541, 0.3094, 0.8011], ["C", "2i", 0.2939, 0.1246, 0.0675], ["C", "2i", 0.3033, 0.5667, 0.1792], ["C", "2i", 0.4125, 0.4032, 0.7535], ["C", "2i", 0.4547, 0.9099, 0.5206], ["C", "2i", 0.4532, 0.2136, 0.0298], ["C", "2i", 0.4798, 0.6477, 0.1329], ["O", "2i", 0.0226, 0.1376, 0.6706], ["O", "2i", 0.0694, 0.3895, 0.3606], ["O", "2i", 0.1697, 0.8977, 0.8325]], "relaxed_in": "r²SCAN+rVV10", "starting_structure": "a measured one from the Crystallography Open Database"}, "ground_state": {"method": "r²SCAN+rVV10", "program": "dft", "energy_above_hull_meV_per_atom": 265, "magnetic_order": "ferromagnetic", "kind_of_order_is_decided_in_this_method": false}, "notes_on_the_results": {"notes": ["Those differ slightly, which adds to the error of any difference between the runs, and can by itself fail a check.", "The conductivity isn't settled, since the calculation gives its phonons a mean width of 16.1% of their frequencies, counting none as over 100%, which is too wide for the method, whose limit is 8%. That width may be the method's error, since the crystal has stiff bonds, with phonons up to 3212 cm⁻¹, and where such bonds swing, as in a molecular ion, this method can overstate four-phonon scattering. Without four-phonon scattering, whose calculated rates are unsure once they are so high, the mean width would be 3.4%. The fitted force constants give no imaginary phonon.", "Much of the heat would pass by tunnelling between modes, which this method overestimates in a crystal of weakly bound layers, chains or molecules. The solution itself came to 2.30 W/(m K), as a mean over directions. That and the figures below may be far off, and count as no values. In our tests, crystals that were too anharmonic mostly came out at 0.4 to 0.9 times their measured conductivities, but CuI at 4 times. The force constants were fitted to the forces in 134 randomly displaced supercells, with Born charges found by perturbation theory with PBEsol+U, on the crystal as relaxed in that, with a U of 7 eV on Cu.", "By direction, the solution came to 2.09 W/(m K) along a, 1.59 along b and 2.71 along c, and its principal values are 0.89, 2.18 and 3.82. The lowest lies 41° from b. The lowest isn't settled, since much of it is tunnelling between modes, which this method overestimates across weakly bound layers or chains. The middle principal value, 2.18, may be too high, since 84% of it is tunnelling between modes, which this method overestimates across weakly bound chains or molecules.", "The heat capacity is 1.66 MJ/(m³ K). In displacements as large as classical thermal motion's, the cubic forces are 12% of the harmonic ones. The strongest bonds set that figure, which says little of a loosely held atom. Over all the modes, most of which carry little heat, the phonons' widths are on average 16.1% of their frequencies, and would be 3.4% without four-phonon scattering. Four-phonon collisions make 44% of the scattering of those that carry the heat.", "Half of the heat is carried by phonons below 41 cm⁻¹, and nine tenths below 214, in a spectrum that reaches 3212 and whose widest gap runs from 1672 to 2935. Half is carried by free paths of over 2.2 nm, in modes that hold 1.5% of the heat capacity. Half is carried by phonons that are faster than 1.9 km/s, and half by those that live longer than 1.2 ps. These medians follow whichever modes still carry the heat, so more scattering can raise them.", "By frequency, in steps of 50 cm⁻¹ from zero, the shares of the heat are 61, 15, 7, 6, 3, 2 and 2%, with 5% above 350. By branch, counted from the lowest at each wavevector, the first 6 carry 20, 26, 11, 9, 2 and 2%, and the other 141 together 31%.", "These are the 8 modes with the largest shares of the heat on this mesh of 75 wavevectors, each with its number of equivalent wavevectors, its frequency, speed and lifetime, and their joint share: branch 3 at q = (0, 1/5, 0), ×2, 33 cm⁻¹, 4.4 km/s, 2.1 ps, 6.1%; branch 2 at q = (1/5, 0, 0), ×2, 23 cm⁻¹, 2.4 km/s, 6.0 ps, 5.1%; branch 1 at q = (1/5, 0, 0), ×2, 21 cm⁻¹, 2.4 km/s, 5.6 ps, 4.6%; branch 1 at q = (1/5, −1/5, 0), ×2, 19 cm⁻¹, 2.7 km/s, 4.3 ps, 4.3%; branch 2 at q = (1/5, 0, 1/3), ×2, 30 cm⁻¹, 2.6 km/s, 2.4 ps, 3.1%; branch 2 at q = (0, 1/5, 1/3), ×2, 27 cm⁻¹, 2.5 km/s, 2.6 ps, 3.1%; branch 3 at q = (1/5, 0, 0), ×2, 42 cm⁻¹, 3.0 km/s, 1.8 ps, 2.5%; branch 4 at q = (0, 1/5, 1/3), ×2, 50 cm⁻¹, 3.3 km/s, 1.1 ps, 2.5%. The modes nearest Γ also stand for the longer waves that the mesh misses, so their shares, and those of the lowest frequencies, depend on the mesh. The four-phonon rates are sampled at random, so the lifetime and share of a mode that is scattered mostly that way can be far off.", "It would be 17% higher without four-phonon scattering, the same with one isotope of each element, and the same by relaxation times, which treat every collision as resisting the flow. Tunnelling between modes gives 89% of it, or 2.0 W/(m K), which is left out of the shares of the heat above. In grains of 100 nm, whose walls scatter every phonon, it is 2.29 W/(m K), or 100% as much. That includes 2.0 W/(m K) of tunnelling, which was calculated again with the walls' scattering added to the modes' widths. Of the heat in those grains, tunnelling aside, half is carried below 41 cm⁻¹ and nine tenths below 221, and the lowest three branches carry 55%. Tunnelling isn't calculated again for the mean values without four-phonon scattering and with one isotope of each element, but is held at 2.0 W/(m K).", "By the fitted force constants, the lowest optical mode at Γ is 42 cm⁻¹, with 50% of its kinetic energy on C (13% on C4 and 12% on C7), 19% on O (14% on O2), 11% on H and 11% on N; and the lowest mode of the waves that double the cell, at q = (1/2, 1/2, 1/2), is 18 cm⁻¹, with 36% of its kinetic energy on O (19% on O2 and 11% on O1), 32% on C, 14% on Cu and 12% on N. Under 40 cm⁻¹ the fit can be off by tens of cm⁻¹, and can hide a weak instability. A mode can be low because its atoms are heavy, so these shares needn't show which atom is held most loosely.", "At 300 K its phonons are strongly damped. Heat then also shifts their frequencies, which is left out, and can change the value by a third or more. The widths and the four-phonon share may be too high, and the conductivity too low, since the crystal has stiff bonds, with phonons up to 3212 cm⁻¹, and where such bonds swing, as in a molecular ion, this method can overstate four-phonon scattering. Hydrogen's zero-point motion is large, and its effect on the force constants is left out. In our test, r²SCAN gave LiH 1.5 times its measured conductivity, and NaH 3 times a pressed pellet's.", "In its harmonic spectrum, by frozen waves, a mode at Γ or on the zone's boundary is too soft, beside the calculation's noise, to be sure of its frequency or that it's real.", "The remaining notes are on the crystal's structure and ground state.", "Its volume ends 7% smaller and its cell's b ends 6% shorter than in the measured structure from which it began. The calculation leaves out thermal and zero-point expansion.", "The magnetic order is undecided, since the lowest states are too close to rank with confidence. The spins lie 7.6 Å or more apart and hardly couple, so they would be paramagnetic at all but the lowest temperatures.", "The gap depends on the order: in r²SCAN+rVV10 and on the same k-points, another state, with opposed spins and no net moment, has a gap that is 0.09 eV wider."]}, "run_times": {"this_property": ["Drawing of randomly displaced supercells: 19 s on 4 vCPUs (AMD EPYC).", "r²SCAN+rVV10 single point, 127 runs (spin-polarised): from 14 s (147 atoms, 4 k-points) to 3.0 min (147 atoms, 12 k-points) on 16 vCPUs, summing to 94 min.", "r²SCAN+rVV10 single point, 19 runs (spin-polarised): from 2.5 min (147 atoms, 6 k-points) to 21 min (245 atoms, 6 k-points) on 16 vCPUs, summing to 2.3 h.", "PBEsol+U single point, 2 runs (49 atoms, 3×3×3 k-mesh, spin-polarised): 7 to 10 s each on 16 vCPUs (AMD EPYC).", "PBEsol+U search for the lowest filling of the orbitals (49 atoms, 8 k-points, spin-polarised, light settings): 18 s on 4 vCPUs (AMD EPYC).", "PBEsol+U relaxation, 3 runs (49 atoms, spin-polarised): from 14 s (3×3×3 k-mesh, 2 steps) to 69 s (3×3×3 k-mesh, 20 steps) on 16 vCPUs, summing to 2.1 min.", "PBEsol+U single point with band energies, 2 runs (49 atoms, 80 k-points, spin-polarised): 32 s (bands at 30 k-points) and 64 s (bands at 108 k-points) on 16 vCPUs (AMD EPYC).", "PBEsol+U DFPT permittivity and Born charges with their ground state (49 atoms, 36 k-points, further k-points of its own for the field's response, spin-polarised): 76 s on 16 vCPUs (AMD EPYC).", "phono3py and FourPhonon, phonon Boltzmann transport with three-phonon scattering and randomly sampled four-phonon processes, after a fit of force constants to given forces (49 atoms, 75 three-phonon q-points): 1.8 h on 16 vCPUs (AMD EPYC).", "Together these used 92 vCPU-hours."]}}